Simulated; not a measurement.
{"formula": "SnS", "space_group": "Pnma", "property": "sound speeds, the Debye temperature, and rough estimates of the thermal conductivity", "method": {"name": "Christoffel's equation for sound, starting from the crystal as relaxed in BLYP", "program": "dft", "run_in": "BLYP", "by_quantity": ["Debye temperature, longitudinal speed of sound, transverse speed of sound: BLYP, from the elastic constants"], "in_general": "The elastic constants, from strained cells in the ground state's own method, give the speeds and the Debye temperature. Cahill's model gives the conductivity of a glass, and Slack's formula a rough one for the crystal, with no scattering calculated and the anharmonicity guessed from Poisson's ratio. In our test on 51 measured crystals, with r²SCAN's elastic constants, Slack's was typically off by a factor of 2.6, either way. The ground state's own program gives the stresses. Our own scripts fit the elastic constants to them, and apply the published formulas.", "caveats": ["BLYP has no long-range dispersion forces, so any speed that rests on contacts between neutral layers, chains or molecules is unsure."]}, "notes": ["BLYP has no long-range dispersion forces, so any speed that rests on contacts between neutral layers, chains or molecules is unsure."], "caution": "Some of these results are doubtful; see the notes after them.", "structure": {"cell": {"a": 13.112, "b": 4.058, "c": 4.925}, "sites": [["Sn", "4c", 0.1389, 0.25, 0.1691], ["S", "4c", 0.335, 0.25, 0.0237]], "relaxed_in": "BLYP", "starting_structure": "a measured one from the Crystallography Open Database"}, "values": {"longitudinal_sound_speed_of_a_polycrystal_in_km/s": 1.7, "shear_sound_speed_of_a_polycrystal_in_km/s": 1.05, "Debye_mean_of_the_sound_speeds_in_km/s": 0.89, "highest_sound_speed_in_any_direction_in_km/s": 3.43, "lowest_sound_speed_in_any_direction_in_km/s": 0.49, "acoustic_impedance_of_a_polycrystal_in_MRayl": 6.5, "Debye_temperature_from_the_elastic_constants_in_K": 83, "least_lattice_thermal_conductivity_at_300_K_by_Cahill's_model_in_W/(m_K)": 0.21, "lattice_thermal_conductivity_at_300_K_by_Slack's_formula_in_W/(m_K)": 0.2}, "notes_on_the_results": {"notes": ["Sound, from the elastic constants by the DFT code's BLYP: in a polycrystal 1.70 km/s lengthwise and 1.05 in shear, from a bulk modulus of 5.5 GPa, a shear modulus of 4.2 GPa and a density of 3.82 g/cm³. Its acoustic impedance is 6.5 MRayl.", "The three waves' speeds in km/s are 0.90, 0.74 and 0.60 along a; 3.43, 1.82 and 0.74 along b; 1.82, 1.64 and 0.90 along c. Over all directions they range from 0.49 to 3.43.", "Debye temperature: 83 K, from a mean speed of 0.89 km/s, which is over the single crystal's directions and weights the slowest waves most.", "Cahill's model gives 0.21 W/(m K) at 300 K for the conductivity that its lattice would have as a glass, which is roughly the least that it could have.", "Slack's formula gives 0.24 W/(m K) at 300 K, for 8 atoms in the primitive cell and a Grüneisen parameter of 1.27, which is only guessed from Poisson's ratio, 0.20. No scattering of phonons was calculated."], "on_the_method": {"caveats": ["Its layers, chains or molecules are all but unbound in this functional, so its volume probably depends on where the relaxation stopped."]}}, "run_times": {"this_calculation": ["BLYP relaxation in a fixed cell for the elastic constants, 7 runs (8 atoms, 72 k-points): from 6 s (1 step) to 51 s (7 steps) on 4 vCPUs (AMD EPYC), summing to 4.0 min."]}}